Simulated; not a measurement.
{"formula": "Sr3Pd3In8", "space_group": "C2/m", "property": "plasma frequency and Fermi velocity", "method": {"name": "r²SCAN", "program": "The DFT code and BoltzTraP2 26.3.1", "known_error": "In our tests on 28 metals, its plasma frequencies missed the measured ones by 13% in the median and were mostly too high, most of all in the magnets Fe and FeSn, at 1.7 and 2.6 times the measured."}, "notes": ["BoltzTraP2 interpolated the bands from 1330 irreducible k-points. The sums over the Fermi surface are at 300 K, without spin–orbit coupling. The plasma frequency is Drude's, unscreened. All electrons are taken to have one mean free path λ, which isn't calculated. Correlations that make electrons heavier are left out."], "structure": {"cell": {"a": 17.355, "b": 4.875, "c": 9.729, "beta": 123.61}, "sites": [["Sr", "2a", 0, 0, 0], ["Sr", "4i", 0.2845, 0, 0.2885], ["Pd", "2c", 0, 0, 0.5], ["Pd", "4i", 0.3432, 0, 0.0045], ["In", "4i", 0.1365, 0, 0.4326], ["In", "4i", 0.1481, 0, 0.858], ["In", "4i", 0.3476, 0, 0.7295], ["In", "4i", 0.4926, 0, 0.3277]], "relaxed_in": "r²SCAN", "starting_structure": "a calculated one from the Alexandria database"}, "values": {"plasma_frequency_eV": 3.44, "rms_fermi_velocity_1e5_m_per_s": 5.29, "resistivity_times_mean_free_path_1e-16_ohm_m2": 23.6, "lowest_plasma_frequency_eV": 2.55, "highest_plasma_frequency_eV": 4.23, "resistivity_times_mean_free_path_along_best_axis_1e-16_ohm_m2": 16.3, "resistivity_times_mean_free_path_along_worst_axis_1e-16_ohm_m2": 39.2}, "ground_state": {"method": "r²SCAN", "program": "dft", "energy_above_hull_meV_per_atom": 54, "magnetic_order": "none"}, "notes_on_the_results": {"notes": ["The plasma frequency is 4.23 eV along b, 3.35 at 20° from the normal to the ab plane and 2.55 along [10−1], with a root mean square of 3.44. On their own k-mesh, these sums have 0.40 states per eV and atom at the Fermi level.", "The resistivity times λ is 16.3 × 10⁻¹⁶ Ω m² along b, 24.8 at 21° from the normal to the ab plane and 39.2 along [10−1], with a harmonic mean of 23.6."]}, "run_times": {"this_property": ["r²SCAN single point with band energies, 7 runs (14 atoms, 135 k-points): from 32 s (bands at 64 k-points) to 2.2 min (bands at 1,330 k-points) on 16 vCPUs (Intel Xeon), summing to 7.8 min.", "BoltzTraP2, band interpolation and Boltzmann transport, 4 runs (14 atoms, 7 bands): from 3 s (64 irreducible k-points) to 10 s (1,330 irreducible k-points) on 4 vCPUs (AMD EPYC), summing to 21 s.", "Together these used 2.1 vCPU-hours."]}}